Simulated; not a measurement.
{"formula": "C6H2Br2N2O", "space_group": "P2_12_12_1", "property": "refractive index and optical absorption", "method": {"name": "r²SCAN+rVV10 by independent particles, moved to HSE06's gap, without excitons, local fields, phonons or spin–orbit coupling", "program": "dft", "known_error": "In our tests on three crystals of molecules or rare-gas atoms the refractive index was 6 to 9% too high, partly because their relaxed cells are denser than the measured ones."}, "notes": ["Local fields, which are strong in a molecule or a molecular ion, would lower the index most along its bonds, and can halve the birefringence, though they hardly changed a carbonate's.", "The onsets rest on HSE06's gap, which is too narrow in such crystals, and leave out excitons, which lower a real edge and so take back much of that error, or reverse it. In our two tests, that gap lay 0.3 and 0.4 eV above the measured edge of absorption.", "Coordinates of k are in the reciprocal axes of the conventional cell.", "The remaining notes are on the crystal's structure and ground state.", "In a crystal of molecules, the gap in r²SCAN+rVV10 was typically 35 to 45% narrower than by G₀W₀ in our tests."], "values": {"refractive_index_at_long_wavelengths": 1.96, "electronic_permittivity": 3.86, "refractive_index_at_589_nm": 2.11, "refractive_index_at_589_nm_by_polarisation": {"along a": 1.86, "along b": 2.06, "along c": 2.37}, "birefringence_at_long_wavelengths": 0.361, "birefringence_at_589_nm": 0.508, "abbe_number": 5.1, "onset_of_direct_absorption_at_1_per_μm_eV": 2.81, "onset_above_band_gap_eV": 0.1, "onset_of_direct_absorption_at_10_per_μm_eV": 2.82, "direct_absorption_at_589_nm_per_μm": 0, "efficiency_of_an_ideal_solar_cell_0.5_μm_thick_by_direct_absorption_percent": 6.1}, "structure": {"cell": {"a": 4.043, "b": 6.537, "c": 26.972}, "sites": [["C", "4a", 0.0907, 0.1907, 0.1439], ["C", "4a", 0.0696, 0.0656, 0.3977], ["C", "4a", 0.1272, 0.4286, 0.0743], ["C", "4a", 0.1043, 0.8178, 0.3284], ["C", "4a", 0.2029, 0.2443, 0.0955], ["C", "4a", 0.1889, 0.0091, 0.3495], ["H", "4a", 0.1632, 0.0439, 0.1589], ["H", "4a", 0.1484, 0.8654, 0.5752], ["O", "4a", 0.133, 0.6952, 0.8684], ["N", "4a", 0.1254, 0.8414, 0.8323], ["N", "4a", 0.1803, 0.25, 0.4084], ["Br", "4a", 0.231, 0.2542, 0.766], ["Br", "4a", 0.2654, 0.5067, 0.0107]], "relaxed_in": "r²SCAN+rVV10", "starting_structure": "a measured one from the Crystallography Open Database"}, "ground_state": {"method": "r²SCAN+rVV10", "program": "dft", "energy_above_hull_meV_per_atom": 489, "magnetic_order": "none"}, "notes_on_the_results": {"notes": ["Every transition is moved up by 0.71 eV, which makes the least direct gap 2.81 eV, as in HSE06. The band gap in HSE06 is 2.72 eV, and without phonons nothing is absorbed between the two.", "The transition across r²SCAN+rVV10's least direct gap, at the zone-boundary point k = (0, 0.5, 0.5), is weak: its Kane energy 2|p|²/m is 0.44 eV, as a mean over polarisations (0.12 along a, 0.13 along b and 1.1 along c). Several states lie at each end, and the Kane energy is summed over those at one end. The first transition at that point whose mean Kane energy is 1 eV or more lies 1.95 eV higher. But absorption is strong just above that gap, so the transition across the least direct gap doesn't describe the edge.", "Up to 10 eV, the mean ε₂, smoothed by 0.1 eV, has peaks of 3.6 at 3.0 eV, 5.3 at 5.5 eV, 2.6 at 7.8 eV and 3.8 at 8.6 eV.", "Sunlight (AM1.5G) offers 3.8 mA/cm² above the band gap of 2.72 eV, of which a film 500 nm thick on a mirror, with no reflection at its front, absorbs 2.7 by direct transitions. With only the radiative loss of a perfect absorber with that gap, a film's efficiency would be 6.1%."]}, "run_times": {"this_property": ["HSE06 single point with band energies (52 atoms, 18 k-points, bands at 7 k-points): 65 s on 32 vCPUs (Intel Xeon).", "r²SCAN+rVV10 single point with independent-particle optics (52 atoms, 30 k-points, 265 bands, k·p interpolation between the k-points): 1.8 min on 16 vCPUs (Intel Xeon).", "r²SCAN+rVV10 single point with independent-particle optics (52 atoms, 30 k-points, 1 k-point for the optics, 73 empty bands): 79 s on 16 vCPUs (Intel Xeon).", "Together these used 85 vCPU-minutes."]}}